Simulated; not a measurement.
{"formula": "Y2Fe2Sn2C", "space_group": "C2/m", "property": "magnetic ground state among collinear orders", "method": {"name": "r²SCAN", "program": "dft", "known_error": "On metals of V to Ni other than oxides and halides in our tests, it told rightly whether a magnet has a net moment or is an antiferromagnet in 82 of 96, made strong magnets' net moments 14% too large on average, and gave moments to 13 of 22 that have no magnetic order. Its competing phases and elements may have used any of our builds. Put on one zero, their energies agreed within 0.13 meV per atom in nine of ten, but about one magnetic run in fifty ended in another state."}, "notes": ["The moments are spins alone, and a site's is that within a sphere whose radius is about 0.4 of its atom's shortest bond.", "The values with spin–orbit coupling rest on a further run, with no atom moved and the spins started along c. All the others leave it out.", "r²SCAN puts the magnetic metals Cr, Fe and Co too low in energy beside many of their compounds, so one that has been made can seem unstable, most of all where that element is among its competing phases.", "Plain r²SCAN's moments in the antiferromagnetic metals that we tested were about right where the measured ones are large, but 1 to 2 μB too high where those are about 2 μB or less. Plain r²SCAN also gives moments, small or large, to many metals that have no magnetic order."], "caution": "Some of these results are doubtful; see the notes after them.", "values": {"magnetic_order": "antiferromagnetic", "kind_of_order_is_decided_in_this_method": true, "net_moment_μB_per_formula_unit": 0.0, "site_moments_μB": {"Fe": [2.44, -2.44], "Sn": [0.04, -0.04]}, "with_spin_orbit": {"sizes_of_spin_moments_μB": {"Fe": 2.44}}, "without_it_on_the_same_k_points": {"sizes_of_spin_moments_μB": {"Fe": 2.44}}, "list_of_orders": [{"order": "the ground state's order (spins opposed in none of the Fe–Fe pairs at 2.80 Å, all of the bridged Fe–Fe pairs at 3.79 Å and all of the Fe–Fe pairs at 6.29 Å)", "energy_meV_per_magnetic_atom": -169}, {"order": "spins opposed in none of the Fe–Fe pairs at 2.80 Å, all of the bridged Fe–Fe pairs at 3.79 Å and none of the Fe–Fe pairs at 6.29 Å", "energy_meV_per_magnetic_atom": -166}, {"order": "spins opposed in half of the Fe–Fe pairs at 2.80 Å, all of the bridged Fe–Fe pairs at 3.79 Å and half of the Fe–Fe pairs at 6.29 Å", "energy_meV_per_magnetic_atom": -105}, {"order": "spins opposed in all of the Fe–Fe pairs at 2.80 Å, all of the bridged Fe–Fe pairs at 3.79 Å and all of the Fe–Fe pairs at 6.29 Å", "energy_meV_per_magnetic_atom": -57}, {"order": "parallel spins", "energy_meV_per_magnetic_atom": 0}]}, "structure": {"cell": {"a": 11.308, "b": 3.797, "c": 7.549, "beta": 124.13}, "sites": [["Y", "4i", 0.4461, 0, 0.7378], ["Fe", "4i", 0.1861, 0, 0.0572], ["Sn", "4i", 0.1529, 0, 0.6693], ["C", "2a", 0, 0, 0]], "relaxed_in": "r²SCAN", "starting_structure": "a calculated one from the Alexandria database"}, "ground_state": {"method": "r²SCAN", "program": "dft", "energy_above_hull_meV_per_atom": 72}, "notes_on_the_results": {"notes": ["By their coarse meshes of k-points, the list's energies can be several meV off.", "Spins are parallel out to 2.80 Å, and opposed in 1/3 of the Fe–Fe pairs at 3.80 Å and in all at 5.37 Å.", "This is the lowest state found from 33 collinear starts. The list's distances and energies, per Fe, are from rougher runs with fewer k-points, on one structure close to the final one. With the two compared states relaxed and with the full k-points, this state lies 109 meV per Fe below parallel spins. The list leaves out further states, from +16.5 up."]}}